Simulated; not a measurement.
{"material": "amorphous SiO₂/largely crystalline HfO₂ with an oxide layer of 75% Gd and 25% Ge", "family": "dipole layers between amorphous silica and largely crystalline hafnia", "design": {"dopant": "Ge", "codopant": "Gd", "share": 75}, "added_cations_1e14_per_cm2": {"Gd": 5.44, "Ge": 1.81}, "method": "Learned potentials made this structure. NEP89 quenched the two films, and PET-MAD relaxed them, and then, with every mass set to 25 u, melted the middle of the stack at 5000 K, held it at 3200 K for 4.5 ps, cooled it to 1400 K in 9 ps and then to 100 K, and relaxed it. r²SCAN in VASP at 420 eV (PAW, Γ point, dipole correction) then relaxed it for up to 12 steps, towards 0.12 eV/Å. Atoms tagged 0 stayed where the potentials put them, and those tagged 2 moved as one body. A threshold shift is the vacuum step of a blank, which is the same stack with a layer of HfO₂, less this stack's. The learned potential is poor for open 4f shells, so it melted Y in place of Gd, and only the DFT relaxation tells the two apart. There Gd is trivalent, with its 4f electrons held in the core, so their levels are left out of the gap. Our DFT code has no PAW file of Eu, Gd or Yb with 4f in the core, so VASP calculated these cells. The undoped ones are our DFT code's.", "check_against_measurements": "This method missed its check: for six elements, differences between mean shifts were 0.32 V off, where 0.25 was allowed and predicting no change gives 0.44. That supports a large change's direction, and not its size. The other quantities are unchecked. Measured with Gd alone, in other stacks: about −0.35 V from a cap of unknown dose, though +0.11 V without the gate's silicon overlayer (Caraveo-Frescas et al., Applied Physics Letters, 2012). No measured shift was compared for Ge.", "limits": "There is no silicon channel, gate metal or fixed charge, and the layer was put at the interface by hand. The potentials have no explicit long-range electrostatics. PET-MAD's energies favour large dipoles more than r²SCAN's do, so it probably exaggerates differences between layers. The slab's free faces can set its gap. The melt's height is fixed by an assumed volume for each oxide, which the added thickness mostly repeats.", "note": "This is one small glass. Its step scatters from glass to glass by 0.6 to 1.2 V, depending on the layer, so only the mean of many is a prediction. A state's shares are of its weight inside VASP's PAW spheres, and another division would give other shares.", "zero_of_the_shifts": "The blank only adds HfO₂ to HfO₂, which should shift nothing, yet its vacuum step lies 0.26 ± 0.05 V from that of the stack with no layer, for an unknown cause. So the zero of these shifts is unsure by about that much, and those from the blank were mostly more negative than the measured ones.", "threshold_shift_of_all_cells_V": {"mean": -0.382, "standard_error": 0.074, "cells": 127, "mean_from_the_stack_with_no_layer": -0.122}, "r2SCAN": {"vacuum_step_hafnia_less_silica_eV": -2.266, "slab_gap_eV": 3.607, "highest_filled_state_shares": {"O": 0.97, "Si": 0.01, "Hf": 0.0, "Ge": 0.0, "Gd": 0.03}, "lowest_empty_state_shares": {"O": 0.18, "Si": 0.0, "Hf": 0.78, "Ge": 0.0, "Gd": 0.04}, "threshold_shift_V": 0.99, "largest_force_left_eV_per_angstrom": 0.12, "dopants": {"Gd": {"effective_coordination_number": 5.41, "oxygen_bond_angstrom": 2.299, "share_of_its_oxygens_on_Si": 0.14, "share_of_its_oxygens_on_Hf": 0.82}, "Ge": {"effective_coordination_number": 3.96, "oxygen_bond_angstrom": 1.751, "share_of_its_oxygens_on_Si": 0.29, "share_of_its_oxygens_on_Hf": 0.43}}, "Si_O_Si_bridges": 45, "oxygens_on_one_Si": 6, "O_O_bonds": 0}, "structure_from_the_learned_potentials": {"cell_angstrom": [10.5, 10.5, 29.0], "elements": "O O O O O O Si O Si Si Si O O O O O Si Si Si O O O O O O Si Si Si O O O Si O O O O Si O O O O Si O O O O Si Si O O Si Si O O Si O O O O O Si Si Si Si O O O Si O O O Si O O Hf O O Hf Hf Hf O O O Hf O O O O Hf O O O Hf O O Hf O O O O Hf O Hf O O Hf O O O O O O Hf Hf Hf O Hf Hf O O O Hf Hf O Hf O O O Hf O Hf O O O O O O O O Hf Hf O O Hf O Ge O O Gd O Gd Ge Gd O O Gd Gd O O O Gd O O O O", "tags": "010001100100101110101101100111011110100001101111011100001100000110101010222211121121122122122121222111221222211122111111122211121211212121222211111111111111111111111", "positions_angstrom": [[2.609, 7.785, 8.092], [6.013, 5.57, 11.511], [5.663, 5.964, 8.309], [4.306, 8.141, 6.144], [8.296, 1.01, 5.98], [3.212, 8.402, 12.299], [8.881, 0.601, 11.314], [8.242, 5.737, 7.304], [5.286, 4.387, 8.243], [8.727, 2.846, 10.804], [10.488, 8.053, 6.258], [6.395, 3.799, 7.233], [3.03, 3.289, 11.152], [2.153, 3.563, 5.524], [5.537, 3.761, 9.693], [1.472, 9.888, 8.928], [2.013, 4.53, 11.306], [8.825, 5.439, 5.818], [1.314, 8.263, 8.901], [3.838, 4.085, 7.581], [4.405, 1.36, 9.764], [2.794, 5.921, 11.602], [0.274, 1.742, 5.814], [8.035, 1.481, 10.195], [5.416, 9.676, 12.996], [6.728, 1.001, 6.311], [0.624, 3.317, 6.058], [4.138, 8.799, 13.551], [7.7, 6.707, 9.655], [10.016, 10.277, 10.526], [6.477, 1.127, 7.939], [5.518, 0.378, 9.07], [0.844, 4.275, 12.352], [6.178, 10.15, 10.373], [5.33, 2.742, 11.973], [6.797, 8.0, 7.328], [0.526, 3.468, 9.169], [1.538, 8.068, 5.74], [9.853, 0.628, 8.008], [2.889, 5.972, 6.069], [6.051, 10.086, 5.887], [2.031, 7.348, 11.86], [0.951, 1.933, 9.569], [4.785, 4.361, 5.164], [3.362, 0.905, 12.125], [1.424, 4.628, 9.792], [4.034, 2.058, 11.194], [0.338, 0.459, 9.27], [9.567, 6.902, 5.52], [9.51, 3.686, 9.704], [6.517, 9.517, 11.809], [7.343, 6.548, 11.259], [9.976, 4.324, 5.488], [4.895, 9.647, 8.208], [7.15, 6.618, 8.121], [6.222, 2.207, 5.327], [0.956, 7.238, 13.037], [1.324, 7.755, 10.429], [7.487, 4.775, 5.055], [0.604, 3.731, 7.612], [3.409, 4.463, 6.047], [5.507, 8.925, 6.89], [6.265, 3.812, 5.613], [6.067, 3.992, 11.209], [3.375, 9.945, 14.529], [0.049, 7.833, 7.91], [7.629, 3.734, 11.508], [2.859, 7.511, 6.508], [6.742, 7.969, 11.701], [9.984, 9.557, 5.909], [7.895, 10.292, 12.321], [9.77, 0.587, 6.401], [8.832, 3.657, 21.931], [1.839, 8.908, 21.938], [7.082, 10.322, 22.417], [3.582, 1.262, 23.945], [1.044, 9.449, 17.921], [2.645, 2.17, 19.137], [1.825, 5.787, 19.622], [5.334, 2.409, 23.519], [3.279, 10.286, 20.094], [3.67, 5.048, 20.305], [3.588, 8.953, 23.896], [0.949, 4.565, 16.756], [4.426, 7.594, 14.585], [1.835, 6.186, 22.129], [7.085, 6.513, 23.941], [6.724, 6.864, 16.317], [7.084, 5.072, 22.415], [1.835, 3.658, 21.934], [6.277, 3.744, 15.496], [5.337, 3.655, 21.932], [3.584, 10.321, 22.42], [0.156, 7.428, 19.736], [8.834, 8.906, 21.935], [9.431, 3.227, 19.594], [0.086, 6.512, 23.943], [5.333, 0.934, 22.131], [7.084, 1.263, 23.941], [6.309, 9.839, 15.874], [4.706, 6.563, 16.26], [0.011, 4.882, 20.306], [8.833, 2.41, 23.516], [3.586, 3.704, 23.89], [7.011, 8.101, 19.468], [1.836, 7.657, 23.521], [1.835, 0.936, 22.13], [0.084, 1.264, 23.943], [3.586, 6.511, 23.941], [5.354, 5.047, 17.774], [1.559, 6.302, 17.702], [7.148, 5.461, 20.372], [0.084, 10.323, 22.419], [3.585, 5.072, 22.415], [9.905, 0.402, 18.194], [0.03, 10.189, 20.302], [5.477, 4.37, 19.644], [6.956, 8.65, 17.328], [4.789, 2.507, 19.365], [4.614, 8.147, 17.47], [7.34, 3.51, 18.794], [5.335, 7.658, 23.517], [1.834, 2.409, 23.519], [0.084, 8.954, 23.894], [8.552, 7.006, 20.034], [8.094, 1.192, 17.12], [8.863, 9.189, 17.542], [8.834, 0.933, 22.128], [1.554, 9.052, 19.801], [5.333, 8.906, 21.932], [4.456, 3.296, 16.116], [5.834, 10.17, 18.551], [5.335, 6.184, 22.126], [8.491, 1.352, 19.562], [7.082, 8.955, 23.891], [1.109, 1.007, 13.875], [7.084, 3.706, 23.893], [5.568, 1.698, 16.829], [0.081, 3.705, 23.89], [0.084, 5.073, 22.416], [8.835, 7.658, 23.52], [8.835, 6.185, 22.129], [2.92, 7.499, 19.786], [6.713, 1.512, 18.533], [1.052, 3.424, 15.181], [0.134, 1.932, 15.037], [2.116, 3.981, 18.498], [0.23, 1.069, 16.542], [4.826, 8.551, 19.756], [10.156, 5.862, 15.788], [7.715, 4.858, 16.955], [2.828, 1.003, 13.769], [7.145, 1.418, 15.206], [8.697, 6.446, 18.179], [3.861, 2.084, 14.674], [4.289, 10.367, 16.684], [10.176, 5.63, 13.444], [8.997, 2.295, 14.629], [0.538, 2.006, 19.257], [9.774, 3.905, 17.718], [10.38, 7.594, 17.271], [8.575, 6.19, 12.195], [3.049, 1.646, 17.373], [3.393, 4.999, 15.976], [9.558, 1.968, 11.935]]}, "structure_after_r2SCAN": {"cell_angstrom": [10.5, 10.5, 29.0], "elements": "O O O O O O Si O Si Si Si O O O O O Si Si Si O O O O O O Si Si Si O O O Si O O O O Si O O O O Si O O O O Si Si O O Si Si O O Si O O O O O Si Si Si Si O O O Si O O O Si O O Hf O O Hf Hf Hf O O O Hf O O O O Hf O O O Hf O O Hf O O O O Hf O Hf O O Hf O O O O O O Hf Hf Hf O Hf Hf O O O Hf Hf O Hf O O O Hf O Hf O O O O O O O O Hf Hf O O Hf O Ge O O Gd O Gd Ge Gd O O Gd Gd O O O Gd O O O O", "tags": "010001100100101110101101100111011110100001101111011100001100000110101010222211121121122122122121222111221222211122111111122211121211212121222211111111111111111111111", "positions_angstrom": [[2.609, 7.785, 8.092], [5.994, 5.61, 11.508], [5.663, 5.964, 8.309], [4.306, 8.141, 6.144], [8.296, 1.01, 5.98], [3.07, 8.735, 12.119], [8.908, 0.653, 11.29], [8.242, 5.737, 7.304], [5.286, 4.387, 8.243], [8.778, 2.922, 10.838], [10.488, 8.053, 6.258], [6.395, 3.799, 7.233], [3.324, 3.619, 10.97], [2.153, 3.563, 5.524], [5.657, 3.752, 9.673], [1.496, 9.938, 8.863], [2.169, 4.734, 11.176], [8.825, 5.439, 5.818], [1.309, 8.313, 8.86], [3.838, 4.085, 7.581], [4.439, 1.377, 9.759], [2.86, 6.167, 11.486], [0.274, 1.742, 5.814], [8.118, 1.577, 10.162], [5.303, 9.985, 12.792], [6.728, 1.001, 6.311], [0.624, 3.317, 6.058], [3.977, 9.206, 13.359], [7.655, 6.778, 9.667], [10.082, 10.358, 10.537], [6.477, 1.127, 7.939], [5.528, 0.384, 9.044], [1.043, 4.351, 12.232], [6.294, 10.186, 10.282], [5.405, 2.75, 11.967], [6.797, 8.0, 7.328], [0.59, 3.544, 9.178], [1.538, 8.068, 5.74], [9.853, 0.628, 8.008], [2.889, 5.972, 6.069], [6.051, 10.086, 5.887], [2.007, 7.533, 11.782], [0.987, 1.993, 9.567], [4.785, 4.361, 5.164], [3.12, 1.25, 11.992], [1.526, 4.738, 9.684], [4.075, 2.215, 11.103], [0.376, 0.515, 9.249], [9.567, 6.902, 5.52], [9.614, 3.799, 9.809], [6.502, 9.616, 11.761], [7.28, 6.651, 11.268], [9.976, 4.324, 5.488], [4.895, 9.647, 8.208], [7.15, 6.618, 8.121], [6.222, 2.207, 5.327], [0.988, 7.334, 12.993], [1.217, 7.84, 10.385], [7.487, 4.775, 5.055], [0.604, 3.731, 7.612], [3.409, 4.463, 6.047], [5.507, 8.925, 6.89], [6.265, 3.812, 5.613], [6.116, 4.038, 11.2], [3.19, 10.351, 14.317], [0.049, 7.833, 7.91], [7.673, 3.808, 11.542], [2.859, 7.511, 6.508], [6.629, 8.047, 11.754], [9.984, 9.557, 5.909], [7.91, 10.33, 12.268], [9.77, 0.587, 6.401], [8.592, 4.423, 21.669], [1.599, 9.674, 21.676], [6.842, 11.088, 22.154], [3.342, 2.028, 23.683], [0.806, 10.147, 17.669], [2.434, 2.804, 18.966], [1.611, 6.504, 19.413], [5.094, 3.175, 23.257], [2.985, 11.107, 19.789], [3.495, 5.827, 20.062], [3.347, 9.719, 23.634], [0.898, 5.197, 16.593], [4.266, 8.011, 14.391], [1.595, 6.952, 21.866], [6.845, 7.279, 23.678], [6.52, 7.5, 16.158], [6.843, 5.838, 22.152], [1.594, 4.424, 21.671], [5.995, 4.39, 15.201], [5.097, 4.421, 21.67], [3.343, 11.087, 22.157], [-0.081, 8.155, 19.477], [8.593, 9.672, 21.672], [9.247, 3.925, 19.348], [-0.155, 7.278, 23.68], [5.092, 1.7, 21.868], [6.844, 2.029, 23.678], [6.096, 10.543, 15.617], [4.52, 7.139, 16.125], [-0.253, 5.643, 20.06], [8.593, 3.176, 23.254], [3.345, 4.47, 23.628], [6.802, 8.721, 19.156], [1.596, 8.423, 23.258], [1.594, 1.702, 21.868], [-0.157, 2.03, 23.681], [3.346, 7.277, 23.679], [5.04, 5.612, 17.511], [1.347, 6.979, 17.491], [6.908, 6.15, 20.116], [-0.156, 11.089, 22.156], [3.344, 5.838, 22.152], [9.636, 1.064, 17.99], [-0.224, 10.9, 20.058], [5.264, 5.045, 19.383], [6.719, 9.337, 17.063], [4.597, 3.177, 19.176], [4.424, 8.801, 17.213], [7.147, 4.213, 18.504], [5.095, 8.424, 23.254], [1.594, 3.175, 23.256], [-0.157, 9.72, 23.632], [8.356, 7.642, 19.722], [7.876, 1.867, 16.872], [8.628, 9.854, 17.311], [8.594, 1.699, 21.866], [1.284, 9.76, 19.537], [5.092, 9.672, 21.669], [4.197, 3.92, 15.887], [5.643, 10.86, 18.289], [5.095, 6.95, 21.864], [8.268, 2.054, 19.315], [6.841, 9.721, 23.628], [0.914, 1.46, 13.888], [6.844, 4.472, 23.63], [5.37, 2.412, 16.625], [-0.159, 4.471, 23.627], [-0.156, 5.839, 22.153], [8.594, 8.424, 23.257], [8.595, 6.951, 21.866], [2.663, 8.243, 19.526], [6.51, 2.232, 18.285], [0.93, 4.055, 14.98], [-0.042, 2.589, 14.889], [1.898, 4.677, 18.395], [0.008, 1.797, 16.415], [4.615, 9.247, 19.5], [9.948, 6.342, 15.607], [7.728, 5.472, 16.548], [2.615, 1.433, 13.63], [6.909, 2.171, 14.928], [8.543, 7.054, 17.904], [3.688, 2.464, 14.567], [4.067, 11.074, 16.426], [10.204, 5.666, 13.337], [8.858, 3.178, 14.496], [0.339, 2.689, 19.082], [9.663, 4.522, 17.51], [10.176, 8.259, 16.913], [8.528, 6.317, 12.189], [2.855, 2.442, 17.168], [3.077, 5.586, 15.825], [9.531, 2.01, 12.004]]}, "run_times": ["melt and quench of 2 cells with the learned potential PET-MAD, 64 runs (165 atoms): 3,140 to 6,475 s each on 4 vCPUs (AMD EPYC, Intel Xeon).", "r²SCAN relaxation in VASP, 128 runs (165 atoms): 1,196 to 7,557 s each on 16 vCPUs (AMD EPYC, Intel Xeon).", "HSE06 single point in VASP, 4 runs (165 atoms): 1,632 to 2,377 s each on 16 vCPUs (AMD EPYC)."]}